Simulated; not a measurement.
{"subject": "A step of wet etching: the In–Sb bond of In(OH)₂(H₂O)–SbH₂, attacked in water by H₃O⁺ (hydrolysis), with 3 further water molecules", "context": "The cluster is a free molecule that stands for one site of InSb, with no lattice to hold it. A metal starts with at most four neighbours here, fewer than it has in many solids, and so may react far more easily than its film. Its levels include its uptake of water, which is taken to be fast, so they aren't like for like with a nonmetal's. It can take up only the case's own few waters, which it shares with any second metal, so it may still have too few. The etchant is met in acid baths. Clusters and etchants are crossed systematically, so this needn't be a workable etch, and one step's rate isn't a film's etch rate.", "cluster_smiles": "[OH][In:1]([OH])(<-[OH2])[SbH2:2]", "etchant_smiles": "[OH3+:3]", "numbered_atoms": "1 is the centre, 2 leaves it, and 3 or an atom like it attacks. Protons on N, O, S and halogens are free to move, so the names are of the starting forms.", "total_charge": 1, "method": {"search": "A learned potential (OrbMol-v2), with a correction for the solvent that we fitted to DFT, searched at random for the complexes, intermediates and saddles, with protons passing directly or by way of the other molecules. It kept only paths on which the named etchant breaks the named bond, though a water may bind the centre too, and which leave the cluster's other bonds whole. So an attack by another of the molecules, on another bond or on a capping group may be faster. Most of that search ran on a quicker network that we taught to copy the potential, which then refined the lowest. A second search tried more of the waters on each metal, and other ways of sharing them and their protons, at the minima and saddles of the likelier paths, and a third did so again at those that then seemed to decide the barrier. DFT converged those that seemed clearly lower, and ωB97M-V chose among them. B3LYP-D4 binds each of a metal's ligands about 10 kJ/mol more weakly than ωB97M-V. That, and its liking for H₃O⁺, were then allowed for in choosing those forms, the paths and the side wells. All structures are closed shells, so no path by way of radicals, or of the solid's own electrons and holes, was searched.", "structures_and_vibrations": "B3LYP-D4 in PySCF, in a C-PCM continuum of water with SMD's radii (but at least 2 Å for metals), then converged the lowest candidates, followed each saddle downhill to both its ends by relaxations in short steps, and gave the vibrations, by differences of its forces. Its basis is def2-SVP on H to F, and def2-TZVP on heavier atoms without the main groups' f functions, with diffuse functions on N, chalcogens and halogens. Every structure, vibration and energy here is from DFT or beyond. ", "energies": "Final energies are single points by PySCF, in the def2-TZVPD basis with density fitting, in SMD's continuum of water at 25 °C, with SMD18's radii for Br and I and at least 2 Å for each metal. Elements past Kr have def2's scalar-relativistic core potentials, and there is no other relativity, no spin–orbit coupling and no counterpoise correction. The second continuum is C-PCM, with 1.2 times the van der Waals radii (1.32 Å for H, and at least 2.4 Å for metals) and no surface tensions. The values in a vacuum are on the same structures. There most ions with two or more negative charges don't bind their last electrons, which only the basis holds in. CCSD(T) is a composite estimate of its basis limit in a vacuum, with ωB97M-V's solvation energy added: Hartree–Fock in quadruple zeta, MP2's correlation extrapolated from triple and quadruple zeta (both by PySCF), and Psi4's DLPNO-CCSD(T) less its local MP2 in triple zeta, with its normal cut-offs, but for a tight one on pairs and looser ones on triples. The bases are jun-cc-pV(n+d)Z for H, B to F and Al to Cl, cc-pwCVnZ for the d block, and aug-cc-pwCVnZ less its highest diffuse shell for the heavier p block, with core potentials from Cu on. The d block's outer cores and the heavier p block's d shells are correlated, and other cores are frozen. On 14 small reactions of ours, the local approximation was 0.014 eV (0.6% of their mean size) from canonical CCSD(T) on average, and at most 0.04 eV (3%), and bound every complex a little too weakly.", "charges_and_bond_orders": "Charges, Wiberg's bond orders (both in intrinsic atomic orbitals) and frontier levels are ωB97M-V's in SMD. Atoms are numbered by their lines in that point's own structure, and angles are in degrees.", "free_energies": "A free energy adds to each method's energy the zero-point and thermal terms of a rigid rotor and harmonic oscillator, with Grimme's free-rotor entropy for soft modes, at 1 mol/L. Each state is the lowest arrangement that was found for it, with no symmetry number or entropy of conformers, so values are for one bond. Changes of conformer and of hydrogen bonds, the moves of protons away from an intermediate's centre or within the reactants' and products' complexes, and a metal's uptake of water are all taken to be fast.", "barriers_and_rates": "The barrier is the largest rise in free energy along the path, from the separate reactants, their complex, or any intermediate that is reached before that rise's top. B3LYP-D4, with estimated thermal terms, judges which minima off the path are so reached. But where such a minimum seemed deep enough to raise the barrier, and its way in lay within about 30 kJ/mol of that top, ωB97M-V at 25 °C settles it for all methods. Every method's barrier is along the path that is lowest by ωB97M-V, which needn't be its own lowest. Rates are Eyring's, with no tunnelling or recrossing. The continuum is that of pure water at 25 °C at every temperature, which is a rough stand-in for a hot or concentrated bath, and its own entropy is counted in the energy. Bringing molecules together costs a gas's entropy here, so a barrier from the separate reactants probably grows too fast with temperature, by roughly 15 kJ/mol in 100 K, and these rates give no reliable activation energy."}, "known_errors": "These calculations missed their check against measurements, in every method. On 31 measured rates of molecules in water, ωB97M-V's barriers are 13 kJ/mol (17%) off on average, which is over a hundredfold in rate. It orders 49 of 53 clearly different pairs of molecules' rates rightly, but its differences are about as far off as the measured ones are large. Against 19 etch rates of Si, Ge and their compounds, each taken as one site's barrier, it's 27 kJ/mol (30%) off, and orders only 16 of 21 clear pairs rightly, so it doesn't predict selectivities. Its 22 activation energies are 30 kJ/mol (51%) too low on average. No molecule tested an oxidation, fluoride's attack on Si, or any bond of Si or Ge but Si–O, and nothing tested HfO₂, ZrO₂, a low-k film or any III–V compound but AlN. For metals, ωB97M-V's barriers are 15 kJ/mol (29%) too low on average for eight exchanges on dissolved Al and Ga. Against nine etch rates of metals' oxides they are 44 (54%) too low, and order only 8 of 14 clear pairs rightly. Water's own path also runs in such a bath, so a barrier above water's doesn't mean that this etchant slows the step. In our own tests, three new searches in place of the one, with an earlier and less thorough way of following them up, moved 102 barriers by 4 kJ/mol (6%) on average, 13 of them by over 10, and by at most 26. Converging and vibrating the structures again in a triple-zeta basis on every atom moved 21 smaller cases' barriers by 1.2 kJ/mol (1.4%) on average, and by at most 4. The forces leave out the grid's response. Adding it, on a finer grid, moved 34 structures' free energies by 0.3 kJ/mol on average (0.4% of a typical barrier), and by at most 3.", "separate_reactants": {"about": "The zero of every level is the cluster alone at 1 mol/L, and the etchant together with its waters at 1 mol/L, each in the continuum. Its metal has taken up no more water there, so the other levels include any that it then binds.", "cluster": {"centre": "In2", "centre's_charge": 1.25, "centre's_neighbours": [{"atoms": "In2–Sb5", "group": "SbH₂, which leaves", "length_ang": 2.779, "bond_order": 0.98, "charge": 0.1}, {"atoms": "In2–O1", "group": "OH₂", "length_ang": 2.359, "bond_order": 0.22, "charge": -0.73, "hydrogen_bonds_accepted": 0, "angle_from_the_leaving_atom": 110}, {"atoms": "In2–O3", "group": "OH", "length_ang": 2.087, "bond_order": 0.55, "charge": -1.02, "hydrogen_bonds_accepted": 0, "angle_from_the_leaving_atom": 129}, {"atoms": "In2–O4", "group": "OH", "length_ang": 2.087, "bond_order": 0.55, "charge": -1.03, "hydrogen_bonds_accepted": 0, "angle_from_the_leaving_atom": 123}], "highest_filled_eV": -8.595, "lowest_empty_eV": 0.283}, "etchant_with_its_waters": {"molecules": "H₃O⁺ + 3 H₂O", "highest_filled_eV": -12.24, "imaginary_modes_counted_as_real_per_cm": ["30i"]}}, "mechanism": "hydrolysis, in which the metal's uptake of water isn't counted as a step of its own", "lowest_path_found": [{"point": "the reactants' complex", "molecules": "InSbH₁₁O₅⁺ + 2 H₂O", "free_energy_at_25_C_kJ_per_mol": {"ωB97M-V": -43.3, "PBE0-D3(BJ)": -37.2, "r²SCAN-D4": -46.2, "LC-ωPBE-D3(BJ)": -36.8, "ωB97M-V in C-PCM": -62.5}, "energy_without_thermal_terms_by_ωB97M-V_kJ_per_mol": -109.0, "centre": "In2", "centre's_charge": 1.21, "centre's_neighbours": [{"atoms": "In2–Sb5", "group": "SbH₂, which leaves", "length_ang": 2.783, "bond_order": 0.99, "charge": 0.12}, {"atoms": "In2–O1", "group": "OH₂", "length_ang": 2.368, "bond_order": 0.24, "charge": -0.74, "hydrogen_bonds_accepted": 0, "angle_from_the_leaving_atom": 102}, {"atoms": "In2–O3", "group": "OH₂", "length_ang": 2.467, "bond_order": 0.2, "charge": -0.73, "hydrogen_bonds_accepted": 0, "angle_from_the_leaving_atom": 93}, {"atoms": "In2–O6", "group": "OH₂", "length_ang": 2.45, "bond_order": 0.2, "charge": -0.73, "hydrogen_bonds_accepted": 0, "angle_from_the_leaving_atom": 94}, {"atoms": "In2–O7", "group": "OH₂", "length_ang": 2.364, "bond_order": 0.25, "charge": -0.75, "hydrogen_bonds_accepted": 0, "angle_from_the_leaving_atom": 99}, {"atoms": "In2–O9", "group": "OH", "length_ang": 2.114, "bond_order": 0.47, "charge": -0.88, "hydrogen_bonds_accepted": 2, "angle_from_the_leaving_atom": 172}], "imaginary_modes_counted_as_real_per_cm": ["27i"]}, {"point": "saddle 1", "what": "Between the two ends of its descents, H16 moves from O7 to O6, H17 moves from O6 to Sb5 and H19 moves from O3 to O7.", "unstable_mode_per_cm": "915i", "that_mode_mostly_changes": ["O6–H17", "Sb5–H17"], "free_energy_at_25_C_kJ_per_mol": {"ωB97M-V": 90.1, "PBE0-D3(BJ)": 83.6, "r²SCAN-D4": 77.1, "LC-ωPBE-D3(BJ)": 77.5, "ωB97M-V in C-PCM": 90.5}, "energy_without_thermal_terms_by_ωB97M-V_kJ_per_mol": 22.4, "centre": "In2", "centre's_charge": 1.35, "centre's_neighbours": [{"atoms": "In2–Sb5", "group": "SbH₃, which leaves", "length_ang": 2.768, "bond_order": 0.8, "charge": 0.37}, {"atoms": "In2–O1", "group": "OH", "length_ang": 2.079, "bond_order": 0.54, "charge": -0.94, "hydrogen_bonds_accepted": 1, "angle_from_the_leaving_atom": 133}, {"atoms": "In2–O3", "group": "OH", "length_ang": 2.1, "bond_order": 0.5, "charge": -0.95, "hydrogen_bonds_accepted": 1, "angle_from_the_leaving_atom": 112}, {"atoms": "In2–O4", "group": "OH₂", "length_ang": 2.336, "bond_order": 0.26, "charge": -0.74, "hydrogen_bonds_accepted": 0, "angle_from_the_leaving_atom": 101}, {"atoms": "In2–O9", "group": "OH₂", "length_ang": 2.414, "bond_order": 0.21, "charge": -0.74, "hydrogen_bonds_accepted": 0, "angle_from_the_leaving_atom": 90}], "other_changing_bonds": [{"atoms": "Sb5–H17", "length_ang": 1.839, "bond_order": 0.69}, {"atoms": "O6–H17", "length_ang": 1.417, "bond_order": 0.25}]}, {"point": "intermediate 1", "what": "an intermediate with the bond whole, and no new group other than water on the metal", "molecules": "InSbH₁₁O₅⁺ + 2 H₂O", "free_energy_at_25_C_kJ_per_mol": {"ωB97M-V": 29.9, "PBE0-D3(BJ)": 43.4, "r²SCAN-D4": 28.5, "LC-ωPBE-D3(BJ)": 22.4, "ωB97M-V in C-PCM": 29.5}, "energy_without_thermal_terms_by_ωB97M-V_kJ_per_mol": -37.6, "centre": "In2", "centre's_charge": 1.45, "centre's_neighbours": [{"atoms": "In2–Sb5", "group": "SbH₃, which leaves", "length_ang": 2.957, "bond_order": 0.54, "charge": 0.56}, {"atoms": "In2–O1", "group": "OH₂", "length_ang": 2.318, "bond_order": 0.24, "charge": -0.72, "hydrogen_bonds_accepted": 0, "angle_from_the_leaving_atom": 180}, {"atoms": "In2–O3", "group": "OH", "length_ang": 2.092, "bond_order": 0.52, "charge": -0.94, "hydrogen_bonds_accepted": 1, "angle_from_the_leaving_atom": 97}, {"atoms": "In2–O4", "group": "OH", "length_ang": 2.092, "bond_order": 0.52, "charge": -0.94, "hydrogen_bonds_accepted": 1, "angle_from_the_leaving_atom": 96}, {"atoms": "In2–O7", "group": "OH₂", "length_ang": 2.314, "bond_order": 0.26, "charge": -0.74, "hydrogen_bonds_accepted": 0, "angle_from_the_leaving_atom": 91}, {"atoms": "In2–O9", "group": "OH₂", "length_ang": 2.305, "bond_order": 0.26, "charge": -0.74, "hydrogen_bonds_accepted": 0, "angle_from_the_leaving_atom": 93}]}, {"point": "saddle 2", "what": "Between the two ends of its descents, In2–Sb5 breaks.", "unstable_mode_per_cm": "46i", "that_mode_mostly_changes": ["In2–Sb5"], "free_energy_at_25_C_kJ_per_mol": {"ωB97M-V": 40.9, "PBE0-D3(BJ)": 58.0, "r²SCAN-D4": 43.4, "LC-ωPBE-D3(BJ)": 39.0, "ωB97M-V in C-PCM": 41.4}, "energy_without_thermal_terms_by_ωB97M-V_kJ_per_mol": -25.1, "centre": "In2", "centre's_charge": 1.6, "centre's_neighbours": [{"atoms": "In2–Sb5", "group": "SbH₃, which leaves", "length_ang": 3.75, "bond_order": 0.15, "charge": 0.39}, {"atoms": "In2–O1", "group": "OH", "length_ang": 2.064, "bond_order": 0.57, "charge": -0.94, "hydrogen_bonds_accepted": 1, "angle_from_the_leaving_atom": 165}, {"atoms": "In2–O3", "group": "OH₂", "length_ang": 2.25, "bond_order": 0.3, "charge": -0.73, "hydrogen_bonds_accepted": 0, "angle_from_the_leaving_atom": 82}, {"atoms": "In2–O4", "group": "OH₂", "length_ang": 2.208, "bond_order": 0.32, "charge": -0.73, "hydrogen_bonds_accepted": 0, "angle_from_the_leaving_atom": 71}, {"atoms": "In2–O7", "group": "OH₂", "length_ang": 2.299, "bond_order": 0.26, "charge": -0.71, "hydrogen_bonds_accepted": 0, "angle_from_the_leaving_atom": 80}, {"atoms": "In2–O9", "group": "OH", "length_ang": 2.057, "bond_order": 0.57, "charge": -0.92, "hydrogen_bonds_accepted": 1, "angle_from_the_leaving_atom": 70}]}, {"point": "the products' complex", "molecules": "InH₁₀O₆⁺ + SbH₃ + H₂O", "free_energy_at_25_C_kJ_per_mol": {"ωB97M-V": 15.7, "PBE0-D3(BJ)": 38.9, "r²SCAN-D4": 19.2, "LC-ωPBE-D3(BJ)": 15.3, "ωB97M-V in C-PCM": 16.9}, "energy_without_thermal_terms_by_ωB97M-V_kJ_per_mol": -42.6, "centre": "In2", "centre's_charge": 1.6, "centre's_neighbours": [{"atoms": "In2–Sb5", "group": "SbH₃, which leaves", "length_ang": 4.648, "bond_order": 0, "charge": 0.35}, {"atoms": "In2–O1", "group": "OH₂", "length_ang": 2.308, "bond_order": 0.25, "charge": -0.72, "hydrogen_bonds_accepted": 0}, {"atoms": "In2–O3", "group": "OH₂", "length_ang": 2.292, "bond_order": 0.27, "charge": -0.74, "hydrogen_bonds_accepted": 0}, {"atoms": "In2–O4", "group": "OH", "length_ang": 2.074, "bond_order": 0.53, "charge": -0.94, "hydrogen_bonds_accepted": 1}, {"atoms": "In2–O6", "group": "OH₂", "length_ang": 2.298, "bond_order": 0.26, "charge": -0.71, "hydrogen_bonds_accepted": 0}, {"atoms": "In2–O7", "group": "OH₂", "length_ang": 2.305, "bond_order": 0.25, "charge": -0.72, "hydrogen_bonds_accepted": 0}, {"atoms": "In2–O9", "group": "OH", "length_ang": 2.055, "bond_order": 0.59, "charge": -0.99, "hydrogen_bonds_accepted": 0}]}], "barrier": {"at_25_C_kJ_per_mol": {"ωB97M-V": 133.4, "PBE0-D3(BJ)": 120.8, "r²SCAN-D4": 123.4, "LC-ωPBE-D3(BJ)": 114.3, "ωB97M-V in C-PCM": 153.0}, "range_over_the_methods_kJ_per_mol": 38.7, "that_range_as_percent_of_ωB97M-V's_barrier": 29, "by_ωB97M-V_it_runs": "from the reactants' complex to saddle 1", "its_parts_by_ωB97M-V_kJ_per_mol": {"energy_in_a_vacuum": 167.2, "the_continuum": -35.8, "zero_point_energy": -9.0, "thermal_enthalpy": -7.4, "minus_T_times_entropy": 18.4}, "the_same_rise_by_the_structures'_B3LYP-D4_kJ_per_mol": 128.1}, "rates": [{"celsius": 25, "barrier_by_ωB97M-V_kJ_per_mol": 133.4, "log10_of_the_rate_per_second_with_1_mol_per_L_of_etchant": {"ωB97M-V": -10.6, "PBE0-D3(BJ)": -8.4, "r²SCAN-D4": -8.8, "LC-ωPBE-D3(BJ)": -7.2, "ωB97M-V in C-PCM": -14.0}}, {"celsius": 80, "barrier_by_ωB97M-V_kJ_per_mol": 136.1, "log10_of_the_rate_per_second_with_1_mol_per_L_of_etchant": {"ωB97M-V": -7.3, "PBE0-D3(BJ)": -5.4, "r²SCAN-D4": -5.8, "LC-ωPBE-D3(BJ)": -4.4, "ωB97M-V in C-PCM": -10.2}}, {"celsius": 160, "barrier_by_ωB97M-V_kJ_per_mol": 140.1, "log10_of_the_rate_per_second_with_1_mol_per_L_of_etchant": {"ωB97M-V": -3.9, "PBE0-D3(BJ)": -2.4, "r²SCAN-D4": -2.7, "LC-ωPBE-D3(BJ)": -1.6, "ωB97M-V in C-PCM": -6.3}}], "net_reaction": {"about": "That bond's reaction with the neutral reagent, between separate molecules in the continuum with no explicit water, each at 1 mol/L but for water, which is pure. Against eight measured equilibria, ωB97M-V's net reactions are 28 kJ/mol (109%) too favourable for the four in which HF replaces a borate's OH, and 6 (47%) off on average for the rest.", "smiles": "O + [OH][In]([OH])(<-[OH2])[SbH2] >> [OH][In]([OH])([OH])<-[OH2] + [SbH3]", "free_energy_at_25_C_kJ_per_mol": {"ωB97M-V": 53.5, "PBE0-D3(BJ)": 65.9, "r²SCAN-D4": 56.3, "LC-ωPBE-D3(BJ)": 48.9, "CCSD(T)": 53.3, "ωB97M-V in C-PCM": 54.7}, "energy_without_thermal_terms_by_ωB97M-V_kJ_per_mol": 76.3}, "other_saddles_or_held_points": {"about": "These are the structures' own B3LYP-D4 energies, with no thermal terms, above the reactants' complex. None is on the paths above.", "list": [{"between": ["the products' complex", "an intermediate with the bond broken, and no new group other than water on the metal"], "is_a_saddle": true, "energy_kJ_per_mol": 148.2, "changing_bonds_ang": ["Sb–H 1.97", "O–H 1.30"]}, {"between": ["the reactants' complex", "an intermediate with the bond broken, and no new group other than water on the metal"], "is_a_saddle": true, "energy_kJ_per_mol": 150.7, "changing_bonds_ang": ["In–O 2.27", "In–Sb 3.79"]}]}, "starts_in_the_search": 9130, "series": ["In(OH)₂(H₂O) bound to an element of group V, in which what changes is the group that leaves", "M(OH)₂(H₂O)–SbH₂, in which what changes is the element M", "In(OH)₂(H₂O)–SbH₂ with each etchant"], "structures_ang": {"the separate cluster": ["O -1.112 -1.360 -0.042", "In -0.034 0.737 -0.012", "O -0.650 1.147 -1.964", "O -1.577 1.599 1.098", "Sb 2.546 0.442 0.978", "H -0.655 -2.000 -0.615", "H 0.086 0.996 -2.576", "H -1.125 -1.775 0.838", "H -2.349 1.727 0.526", "H 1.992 -0.805 2.027", "H 2.879 -0.708 -0.257"], "the reactants' complex": ["O 0.037 -0.282 -2.007", "In -0.039 -0.789 0.305", "O 2.421 -0.956 0.395", "O 1.663 1.845 -1.748", "Sb -0.382 -3.551 0.281", "O -0.237 -0.613 2.740", "O -2.305 -0.118 0.220", "O -1.867 2.530 0.248", "O 0.435 1.260 0.522", "H -2.337 0.878 0.196", "H 2.715 -1.764 -0.056", "H 1.339 2.685 -2.106", "H 1.265 1.769 -0.832", "H -1.333 -3.432 -1.148", "H 1.051 -3.736 -0.654", "H -0.649 0.214 3.039", "H -0.797 -1.321 3.100", "H 0.664 0.481 -2.129", "H -2.743 -0.422 -0.591", "H 0.403 -1.021 -2.520", "H -0.943 2.182 0.423", "H -2.136 2.980 1.063", "H 2.849 -0.228 -0.085", "H 0.927 1.407 1.344"], "saddle 1": ["O 1.640 1.167 1.953", "In 0.437 0.129 0.612", "O 1.512 -1.070 -0.735", "O 0.412 -1.596 2.188", "Sb -2.252 0.280 -0.030", "O -2.135 -0.264 -3.208", "O 0.517 -0.117 -2.974", "O 1.194 -0.068 4.246", "O 0.937 1.817 -1.040", "H 1.538 2.123 1.831", "H 1.395 -2.006 -0.514", "H -0.475 -1.977 2.294", "H 0.650 -1.192 3.069", "H -2.858 1.770 0.478", "H -3.136 -0.763 0.958", "H -1.131 -0.279 -3.194", "H -2.402 -0.034 -1.835", "H -2.414 -1.176 -3.395", "H 0.924 -0.625 -2.203", "H 1.095 -0.259 -3.738", "H 1.441 0.527 3.478", "H 2.031 -0.318 4.664", "H 0.317 2.562 -1.001", "H 0.763 1.368 -1.901"], "intermediate 1": ["O 0.108 2.346 0.229", "In -0.028 0.046 -0.025", "O 1.290 0.393 -1.612", "O -1.311 0.177 1.623", "Sb -0.207 -2.887 -0.349", "O -3.495 1.185 0.513", "O 1.778 -0.168 1.406", "O 3.584 0.743 -0.335", "O -1.820 0.434 -1.421", "H 0.978 2.715 0.004", "H 1.297 -0.378 -2.199", "H -4.266 0.612 0.641", "H -1.435 -0.705 2.004", "H -0.233 -3.851 1.041", "H 1.018 -3.692 -1.195", "H -2.760 0.780 1.064", "H -1.545 -3.550 -1.143", "H -0.077 2.650 1.133", "H 2.583 0.168 0.920", "H 1.692 0.374 2.207", "H 4.256 0.105 -0.619", "H 2.803 0.607 -0.951", "H -1.640 1.123 -2.081", "H -2.571 0.770 -0.854"], "saddle 2": ["O 0.050 2.528 0.963", "In -0.203 0.683 0.075", "O 1.763 0.629 -1.020", "O 0.895 -0.384 1.666", "Sb -0.157 -2.978 -0.739", "O 0.780 -0.054 -3.384", "O -2.046 -0.011 1.261", "O 0.687 1.593 3.403", "O -1.229 0.356 -1.678", "H -0.754 3.064 0.876", "H 1.576 0.438 -1.987", "H 0.499 -1.238 1.910", "H 0.886 0.209 2.479", "H -0.071 -4.574 -0.108", "H 0.792 -3.398 -2.105", "H -0.081 0.056 -2.891", "H -1.617 -3.323 -1.573", "H 0.767 0.615 -4.086", "H -2.000 0.205 2.209", "H -2.878 0.379 0.944", "H 1.517 1.970 3.733", "H 0.452 2.123 2.591", "H -1.868 -0.363 -1.552", "H 2.242 1.474 -0.987"], "the products' complex": ["O 0.063 2.730 1.151", "In 0.553 1.110 -0.418", "O -1.648 0.471 -0.464", "O 0.895 -0.113 1.221", "Sb -0.557 -3.397 -0.176", "O 1.125 -0.593 -1.850", "O 2.747 1.812 -0.339", "O -1.623 -0.516 2.013", "O 0.351 2.460 -1.954", "H -0.509 3.439 0.811", "H -1.851 0.087 0.437", "H 1.261 -0.961 0.925", "H -1.825 -1.462 2.064", "H -0.219 -3.615 1.491", "H -0.734 -5.085 -0.429", "H 0.740 -1.450 -1.572", "H -2.234 -3.195 0.122", "H 0.810 -0.446 -2.758", "H 3.133 2.028 -1.204", "H 3.351 1.165 0.064", "H -0.386 2.390 1.943", "H -0.638 -0.462 1.844", "H -0.540 2.393 -2.328", "H -2.264 1.209 -0.595"]}, "run_times": ["search by a learned potential (OrbMol-v2) plus a model of solvation (24 atoms): 631 s on 32 vCPUs (AMD EPYC).", "convergence of saddles, with the descents to their ends, by B3LYP-D4 in C-PCM water, in PySCF, 6 runs (24 atoms): 352 to 1,162 s each on 8 vCPUs (AMD EPYC, Intel Xeon).", "relaxation of the lowest candidates by B3LYP-D4 in C-PCM water, in PySCF, 6 runs (24 atoms): 72 to 741 s each on 8 vCPUs (AMD EPYC).", "search by a learned potential (OrbMol-v2) plus a model of solvation, 5 runs (11 to 24 atoms): 65 to 1,055 s each on 16 vCPUs (AMD EPYC, Intel Xeon).", "vibrations by B3LYP-D4 in C-PCM water, in PySCF, 6 runs (24 atoms): 644 to 1,077 s each on 16 vCPUs (AMD EPYC, Intel Xeon).", "def2-TZVPD single points in PySCF, in four functionals in SMD water, and in ωB97M-V also in C-PCM and a vacuum, 16 runs (3 to 24 atoms): 18 to 980 s each on 4 vCPUs (AMD EPYC, Intel Xeon).", "relaxation of the lowest candidates by B3LYP-D4 in C-PCM water, in PySCF, 5 runs (3 to 13 atoms): 12 to 170 s each on 4 vCPUs (AMD EPYC, Intel Xeon).", "vibrations by B3LYP-D4 in C-PCM water, in PySCF, 5 runs (3 to 13 atoms): 7 to 253 s each on 4 vCPUs (AMD EPYC, Intel Xeon).", "search by a learned potential (OrbMol-v2) plus a model of solvation, 3 runs (3 to 10 atoms): 10 to 211 s each on 4 vCPUs (AMD EPYC)."]}